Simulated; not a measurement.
{"formula": "NaMoF6", "space_group": "C2/m", "property": "phonon spectrum", "method": {"name": "harmonic phonons by finite displacements in r²SCAN+U", "program": "Our DFT code for the forces and phonopy 4.13 for the dynamical matrices, with our own scripts for the force constants, their interpolation and the sums", "known_error": "In our tests of r²SCAN, 11 of 136 crystals with a measured structure had an imaginary mode, and in 7 crystals whose lowest mode was at 20i to 73i cm⁻¹, VASP's lay within 9 cm⁻¹ of it. Those tests had phonopy's usual interpolation, and not this one, which hasn't been tested against measurement. It's least sure for the softest sound waves, which it can make too stiff or too soft, above all in layers, chains or molecules."}, "notes": ["The LO–TO splitting is from Born charges and ε∞ found by perturbation theory in our DFT code with PBEsol+U, on the crystal as relaxed in PBEsol+U, with a U of 4.38 eV on Mo, so the longitudinal modes and the highest frequency are less sure than the rest.", "The optical frequencies at Γ are without the shift of the longitudinal modes.", "The zone's boundary is listed only where a wave doubles the cell.", "A negative frequency is an imaginary one.", "Wavevectors q are in the reciprocal axes of the conventional cell.", "The remaining notes are on the crystal's structure and ground state.", "The gap in r²SCAN+U may be too narrow, but a U on Mo or W can also open a gap in a crystal that is really a metal.", "r²SCAN+U can choose the wrong magnetic order, or give one to a crystal that really has none.", "A U can give moments to a compound with one d electron that really has none, as it does the metal SrVO₃, and VO₂, whose ions really pair.", "With a U, an order of the d orbitals can distort a crystal far more than it really does."], "caution": "Some of these results are doubtful; see the notes after them.", "structure": {"cell": {"a": 9.71, "b": 5.978, "c": 5.562, "beta": 124.71}, "sites": [["Na", "2a", 0, 0, 0], ["Mo", "2d", 0, 0.5, 0.5], ["F", "4i", 0.2729, 0, 0.1674], ["F", "8j", 0.0498, 0.2724, 0.3276]], "relaxed_in": "r²SCAN+U (U = 2.7 eV on Mo)", "starting_structure": "a calculated one from the Materials Project"}, "values": {"has_imaginary_modes": true, "most_imaginary_frequency_cm-1": -19, "most_imaginary_at": "q = (1/2, 0, 0)", "highest_frequency_cm-1": 725, "optical_frequencies_at_gamma_cm-1": [-11, 62, 89, 117, 125, 155, 160, 192, 202, 203, 252, 253, 265, 277, 283, 377, 570, 604, 614, 638, 684], "highest_longitudinal_frequency_at_gamma_cm-1": 725, "frequencies_at_zone_boundary_cm-1": {"q = (1, 0, 0)": [-16, 27, 33, 51, 69, 88, 121, 130, 152, 164, 184, 197, 205, 237, 262, 277, 279, 298, 327, 599, 630, 646, 655, 683], "q = (1/2, 1/2, 1/2)": [28, 32, 47, 60, 68, 84, 125, 129, 148, 153, 188, 202, 208, 246, 263, 270, 278, 293, 467, 581, 617, 632, 666, 682], "q = (1/2, 1/2, 0)": [34, 52, 59, 62, 67, 78, 130, 132, 135, 178, 184, 209, 228, 251, 257, 260, 271, 278, 396, 575, 606, 610, 684, 715], "q = (0, 0, 1/2)": [38, 56, 59, 62, 65, 79, 126, 135, 155, 172, 184, 219, 227, 245, 245, 257, 273, 276, 422, 580, 606, 626, 684, 692], "q = (1, 0, 1/2)": [39, 48, 59, 63, 69, 78, 119, 124, 150, 180, 190, 205, 238, 239, 246, 269, 272, 280, 377, 577, 599, 636, 685, 697]}, "dispersion_cm-1": {"(ζ, 0, 0)": {"ζ = 0": [-11, 0, 0, 0, 63, 89, 117, 126, 155, 160, 193, 202, 219, 252, 253, 277, 277, 292, 377, 570, 614, 638, 684, 693], "ζ = 1/4*": [-17, 10, 18, 31, 63, 88, 120, 128, 148, 160, 193, 202, 229, 248, 256, 274, 278, 285, 370, 573, 617, 640, 683, 688], "ζ = 1/2": [-19, 21, 24, 63, 65, 81, 124, 127, 140, 162, 192, 202, 231, 243, 259, 269, 278, 283, 353, 578, 623, 646, 676, 684], "ζ = 3/4*": [-18, 28, 29, 64, 68, 81, 122, 129, 144, 163, 190, 204, 209, 239, 261, 275, 279, 292, 335, 592, 628, 652, 653, 684], "ζ = 1": [-16, 27, 33, 51, 69, 88, 121, 130, 152, 164, 184, 197, 205, 237, 262, 277, 279, 298, 327, 599, 630, 646, 655, 683]}, "(0, ζ, 0)": {"ζ = 0": [-11, 0, 0, 0, 63, 89, 122, 125, 155, 162, 192, 203, 242, 252, 255, 265, 277, 283, 377, 570, 604, 614, 684, 725], "ζ = 1/4*": [12, 28, 33, 41, 64, 90, 126, 126, 150, 171, 189, 202, 232, 251, 256, 260, 278, 285, 391, 570, 607, 611, 684, 721], "ζ = 1/2*": [28, 35, 54, 64, 67, 85, 129, 131, 149, 179, 184, 199, 214, 245, 256, 259, 279, 291, 396, 573, 611, 619, 684, 707], "ζ = 3/4*": [17, 39, 49, 57, 67, 83, 124, 130, 151, 171, 184, 197, 207, 239, 257, 269, 280, 296, 358, 585, 623, 636, 676, 686], "ζ = 1": [-16, 27, 33, 51, 69, 88, 121, 130, 152, 164, 184, 197, 205, 237, 262, 277, 279, 298, 327, 599, 630, 646, 655, 683]}, "(0, 0, ζ)": {"ζ = 0": [-11, 0, 0, 0, 63, 89, 117, 134, 155, 160, 201, 202, 219, 252, 253, 273, 277, 289, 377, 570, 609, 638, 684, 698], "ζ = 1/8*": [9, 12, 23, 24, 64, 89, 119, 136, 153, 159, 201, 203, 221, 246, 257, 271, 277, 287, 383, 571, 609, 636, 684, 697], "ζ = 1/4*": [25, 29, 40, 44, 66, 87, 123, 140, 150, 161, 197, 209, 223, 240, 257, 267, 275, 282, 399, 574, 608, 632, 684, 695], "ζ = 3/8*": [35, 47, 52, 59, 66, 83, 126, 138, 153, 166, 191, 216, 226, 240, 252, 261, 274, 278, 415, 578, 607, 628, 684, 693], "ζ = 1/2": [38, 56, 59, 62, 65, 79, 126, 135, 155, 172, 184, 219, 227, 245, 245, 257, 273, 276, 422, 580, 606, 626, 684, 692]}}, "density_of_states": {"bin_width_cm-1": 40, "percent_of_modes": [6, 16, 3, 13, 8, 8, 17, 3, 0, 2, 2, 1, 0, 0, 4, 7, 3, 6, 0], "percent_imaginary": 0.3}, "mean_frequency_cm-1": null, "zero_point_energy_meV_per_atom": null, "vibrational_entropy_J_per_K_mol_atoms": null, "isochoric_heat_capacity_J_per_K_mol_atoms": null}, "ground_state": {"method": "r²SCAN+U", "program": "our DFT code", "energy_above_hull_meV_per_atom": 0, "magnetic_order": "ferromagnetic", "kind_of_order_is_decided_in_this_method": false}, "notes_on_the_results": {"notes": ["The force constants are from frozen waves at 6 distinct wavevectors, on a superlattice that is at least 11 Å across. One more wave was calculated, where the interpolation was imaginary.", "For the interpolation, each force constant, apart from the dipoles' part, which is summed by Ewald's method, is shared among its pair's periodic images, with weights that fall as the seventh power of their distance, and the shares are then adjusted to meet Born and Huang's conditions of rotational invariance and zero stress. That leaves the modes at the superlattice's own wavevectors as they were calculated.", "Calculated apart, the lowest mode is 19i cm⁻¹ at q = (1/2, 0, 0), where the interpolation gives 20i.", "There are imaginary modes at 3 of the 7 wavevectors that were calculated. The lowest calculated mode is 19i cm⁻¹ at q = (1/2, 0, 0). It has 92% of its kinetic energy on F. F moves furthest. So the crystal would probably distort at 0 K, unless zero-point motion prevents it. Heat can make such a structure stable, which harmonic phonons can't show.", "The sums over the modes don't count as values, since they need every mode to be real. With every imaginary mode, which is 0.3% of all, taken as a real one of the same size, the sums over the zone give a mean frequency of 268 cm⁻¹, a zero-point energy of 49.8 meV per atom, and at 298 K an entropy of 30.1 and a heat capacity of 20.9 J/(K·mol of atoms). The lowest gap in the spectrum runs from 90 to 117 cm⁻¹.", "The forces are those of its calculated ferromagnetic order at 0 K.", "Its d or f orbitals are ordered, and how its modes split depends on which of their states the search found.", "The dispersion's lines are in the reciprocal axes of the conventional cell, and run from Γ up to the wave that doubles the primitive cell. A point with * is interpolated, which is least sure for the lowest branches, and can make a real mode imaginary, or an imaginary one real. At ζ = 0 the longitudinal modes have their shift for that direction. A mode with * that lies below the lowest calculated one may be the interpolation's own error. Here the interpolation may well make the lowest modes too soft.", "The remaining notes are on the crystal's structure and ground state.", "The crystal's relaxation moved far from the starting structure.", "The crystal's relaxation began in space group Fm-3m with 8 atoms in the primitive cell, and didn't keep that symmetry.", "The magnetic order is undecided, since the lowest states are too close to rank with confidence."]}, "run_times": {"this_property": ["Our DFT code, r²SCAN+U single point, 2 runs (8 atoms, spin-polarised): 18 s (192 k-points) and 20 s (200 k-points) on 4 vCPUs (AMD EPYC).", "Our DFT code, r²SCAN+U single point, 75 runs (spin-polarised): from 14 s (8 atoms, 192 k-points) to 76 s (32 atoms, 50 k-points) on 16 vCPUs (AMD EPYC), summing to 41 min.", "Our DFT code, PBEsol+U single point, 5 runs (8 atoms, spin-polarised): from 6 s (45 k-points, light settings) to 20 s (288 k-points) on 4 vCPUs (AMD EPYC), summing to 47 s.", "Our DFT code, PBEsol+U search for the lowest filling of the orbitals, 2 runs (8 atoms, spin-polarised, light settings): 4 s (16 k-points) and 44 s (3×3×3 k-mesh) on 4 vCPUs (AMD EPYC).", "Our DFT code, PBEsol+U relaxation (8 atoms, 4×4×4 k-mesh, spin-polarised, 11 steps): 31 s on 4 vCPUs (AMD EPYC).", "Our DFT code, PBEsol+U single point with band energies (8 atoms, 288 k-points, bands at 134 k-points, spin-polarised): 11 s on 16 vCPUs (AMD EPYC).", "Our DFT code, PBEsol+U single point with band energies, 2 runs (8 atoms, 288 k-points, spin-polarised): 17 s (bands at 28 k-points) and 17 s (bands at 11 k-points) on 4 vCPUs (AMD EPYC).", "Our DFT code, PBEsol+U DFPT permittivity and Born charges with their ground state (8 atoms, 105 k-points, further k-points of its own for the field's response, spin-polarised): 55 s on 16 vCPUs (AMD EPYC).", "phonopy, phonon spectrum and thermal properties from given force constants (8 atoms): 2 s on 4 vCPUs (AMD EPYC).", "phonopy, phonon spectrum and thermal properties from given force constants (8 atoms): 14 s on 1 vCPU (Intel Xeon).", "phonopy, phonon density of states from given force constants (8 atoms): 5 s on 1 vCPU (Intel Xeon).", "phonopy, phonon dispersion from given force constants (8 atoms): 1 s on 1 vCPU (Intel Xeon).", "Together these used 11 vCPU-hours."]}}